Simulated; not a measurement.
{"formula": "MgPtZn2", "space_group": "I4/mmm", "property": "Bader charges", "method": {"name": "r²SCAN, with Bader's analysis of the density", "program": "our DFT code", "known_error": "In our tests on over 100 crystals, our DFT code's and VASP's mean charges of an element differed by 0.01 e in the median, and by about 0.3 e at most, in perchlorates, where our DFT code's match a calculation with all the electrons."}, "notes": ["A Bader charge is not an oxidation state: in a salt it's usually smaller, and in an alloy it also counts how the atoms share the space.", "Our own script averages the atoms' charges, and gives any maximum of the density on a bond between two like atoms of a non-metal or metalloid to those atoms.", "Electrons between the atoms, as in an electride, count as an atom's unless the density has a maximum there.", "The values leave out spin–orbit coupling."], "caution": "The crystal's structure or ground state is in some doubt; see the notes after the results.", "structure": {"cell": {"a": 3.836, "c": 7.979}, "sites": [["Mg", "2a", 0, 0, 0], ["Pt", "2b", 0, 0, 0.5], ["Zn", "4d", 0, 0.5, 0.25]], "relaxed_in": "r²SCAN", "starting_structure": "a calculated one from the Open Quantum Materials Database"}, "values": {"mean_charges_e": {"Mg": 1.61, "Pt": -1.67, "Zn": 0.03}, "mean_basin_volumes_Å3": {"Mg": 5.2, "Pt": 24.6, "Zn": 14.4}}, "ground_state": {"method": "r²SCAN", "program": "our DFT code", "energy_above_hull_meV_per_atom": 4, "magnetic_order": "none"}, "notes_on_the_results": {"notes": ["The remaining notes are on the crystal's structure and ground state.", "Learned potentials relaxed some other structures of this formula and put them higher, and DFT didn't calculate them, so one may still be lower."]}, "run_times": {"this_property": ["Our DFT code, r²SCAN single point with Bader charges (4 atoms, 3,456 k-points): 20 s on 4 vCPUs (AMD EPYC)."]}}